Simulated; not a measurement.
{"formula": "Ti3Sn7O20", "space_group": "Cmmm", "property": "surface energy and band edges", "of": {"face": "(1 0 0)", "termination": "5 O, with Ti3Sn7O10 at 1.31 Å beneath it as cut"}, "method": {"name": "r²SCAN on a slab, with HSE06 for the band edges that are marked so", "program": "dft", "known_error": "In our tests on ten faces, ionisation energies were on average 0.4 eV off in HSE06 and 0.8 in r²SCAN, and up to 1.1 and 1.7 too low (MgO), and seven faces' affinities 0.3 and 0.4 eV off on average, and up to 0.9 and 1.2; the surface energy is untested."}, "notes": ["The band edges are the crystal's own, and leave out the face's states in the gap.", "The cut breaks 5.7 Sn–O (2.04 to 2.06 Å) and 3.8 Ti–O (1.98 Å) bonds per nm², for the two new faces together.", "The slab is bare and stoichiometric. A learned potential (PET-OMat) chose its cut and starting positions, from which r²SCAN relaxed it, with its middle held. A reconstruction may have been missed.", "The values leave out spin–orbit coupling.", "The remaining notes are on the crystal's structure and ground state.", "The gap in r²SCAN is typically 20 to 30% too narrow, by our tests."], "caution": "Some of these results are doubtful; see the notes after them.", "structure": {"cell": {"a": 6.657, "b": 6.662, "c": 15.678}, "sites": [["Ti", "2a", 0, 0, 0], ["Ti", "4l", 0, 0.5, 0.2995], ["Sn", "2c", 0.5, 0, 0.5], ["Sn", "4k", 0, 0, 0.1993], ["Sn", "4k", 0, 0, 0.3975], ["Sn", "4l", 0, 0.5, 0.0995], ["O", "4h", 0.1942, 0, 0.5], ["O", "4i", 0, 0.2972, 0], ["O", "8n", 0, 0.3088, 0.2032], ["O", "8n", 0, 0.3092, 0.3955], ["O", "8o", 0.1912, 0, 0.0959], ["O", "8o", 0.2029, 0, 0.2987]], "relaxed_in": "r²SCAN", "starting_structure": "a calculated one from the Materials Project", "slab": {"atoms": 180, "thickness_A": 20.0, "surface_cell": {"a": 6.66, "b": 15.68, "gamma": 90.0}}}, "values": {"surface_energy_J_per_m2": 1.18, "ionisation_energy_eV": 7.98, "electron_affinity_eV": 5.6, "ionisation_energy_hse06_eV": 8.85, "electron_affinity_hse06_eV": 5.14, "gap_at_face_eV": 1.51, "filled_surface_states_above_valence_top_eV": 0.39, "empty_surface_states_below_conduction_bottom_eV": 0.49, "tensile_surface_stress_averaged_over_directions_N_per_m": 0.8, "outer_atoms_move_out_from_slab_middle_A": {"O": 0.03}}, "ground_state": {"method": "r²SCAN", "program": "dft", "energy_above_hull_meV_per_atom": 30, "magnetic_order": "none"}, "notes_on_the_results": {"notes": ["The surface stress isn't converged with thickness: a thinner slab gives 1.5 N/m."]}, "run_times": {"this_property": ["The learned potential PET-OMat, first guess at the structure, which DFT may not use (30 atoms): 17 s on 4 vCPUs (AMD EPYC).", "The learned potential PET-OMat, screening and relaxations of candidate slabs, 3 runs (at most 128 atoms): from 89 s (1 face) to 11 min (13 faces) on 16 vCPUs (AMD EPYC), summing to 14 min.", "r²SCAN relaxation in a fixed cell, 5 runs (cell with vacuum): from 69 s (120 atoms, 6 k-points, 6 steps) to 2.3 min (180 atoms, 6 k-points, 7 steps) on 16 vCPUs (AMD EPYC), summing to 8.6 min.", "r²SCAN relaxation in a fixed cell (120 atoms, 6 k-points, cell with vacuum, 6 steps): 6 s on one H100 GPU.", "r²SCAN single point, 9 runs (cell with vacuum): from 19 s (120 atoms, 2 k-points) to 3.1 min (120 atoms, 8 k-points) on 16 vCPUs, summing to 12 min.", "r²SCAN single point, 3 runs (30 atoms): from 20 s (64 k-points) to 33 s (60 k-points) on 4 vCPUs, summing to 75 s.", "r²SCAN single point (90 atoms, 10 k-points, cell with vacuum): 4 s on one H100 GPU.", "r²SCAN single point with band energies, 3 runs (cell with vacuum): from 3.1 min (180 atoms, 8 k-points, bands at 14 k-points) to 4.0 min (150 atoms, 10 k-points, bands at 18 k-points) on 16 vCPUs (AMD EPYC), summing to 10 min.", "r²SCAN single point with band energies, 2 runs (30 atoms, bands at 1 k-point): 16 s (32 k-points) and 17 s (36 k-points) on 4 vCPUs (AMD EPYC).", "HSE06 single point with band energies (30 atoms, 36 k-points, bands at 2 k-points): 41 s on 16 vCPUs (AMD EPYC).", "HSE06 single point, 3 runs (cell with vacuum): from 2.1 min (120 atoms, 2 k-points) to 2.4 min (90 atoms, 3 k-points) on 16 vCPUs (AMD EPYC), summing to 6.7 min.", "Together these used 14 vCPU-hours and 10 s of an H100.", "These runs were for 3 cuts of its faces together."]}}